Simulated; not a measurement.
{"material": "amorphous SiO₂/largely crystalline HfO₂ with an oxide layer of 50% Be and 50% Cs", "family": "dipole layers between amorphous silica and largely crystalline hafnia", "design": {"dopant": "Cs", "codopant": "Be", "share": 50}, "added_cations_1e14_per_cm2": {"Be": 3.63, "Cs": 3.63}, "method": "Learned potentials made this structure. NEP89 quenched the two films, and PET-MAD relaxed them, and then, with every mass set to 25 u, melted the middle of the stack at 5000 K, held it at 3200 K for 4.5 ps, cooled it to 1400 K in 9 ps and then to 100 K, and relaxed it. r²SCAN at 500 eV (PAW, Γ point, dipole correction) then relaxed it for up to 12 steps, towards 0.12 eV/Å. Atoms tagged 0 stayed where the potentials put them, and those tagged 2 moved as one body. The undoped stacks' and crystalline oxides' values were calculated beforehand in the DFT code, with the same PAW files. A threshold shift is the vacuum step of a blank, which is the same stack with a layer of HfO₂, less this stack's.", "check_against_measurements": "This method missed its check: for six elements, differences between mean shifts were 0.32 V off, where 0.25 was allowed and predicting no change gives 0.44. That supports a large change's direction, and not its size. The other quantities are unchecked. No measured shift was compared for Be. No measured shift was compared for Cs.", "limits": "There is no silicon channel, gate metal or fixed charge, and the layer was put at the interface by hand. The potentials have no explicit long-range electrostatics. PET-MAD's energies favour large dipoles more than r²SCAN's do, so it probably exaggerates differences between layers. The slab's free faces can set its gap. The melt's height is fixed by an assumed volume for each oxide, which the added thickness mostly repeats.", "note": "This is one small glass. Its step scatters from glass to glass by 0.6 to 1.2 V, depending on the layer, so only the mean of many is a prediction. A state's shares are as the DFT code divides it among the atoms, and another division would give other shares.", "zero_of_the_shifts": "The blank only adds HfO₂ to HfO₂, which should shift nothing, yet its vacuum step lies 0.26 ± 0.05 V from that of the stack with no layer, for an unknown cause. So the zero of these shifts is unsure by about that much, and those from the blank were mostly more negative than the measured ones.", "threshold_shift_of_all_cells_V": {"mean": -1.373, "standard_error": 0.101, "cells": 124, "mean_from_the_stack_with_no_layer": -1.105}, "r2SCAN": {"vacuum_step_hafnia_less_silica_eV": 2.433, "slab_gap_eV": 1.607, "highest_filled_state_shares": {"Si": 0.01, "O": 0.95, "Hf": 0.05, "Be": 0.0, "Cs": 0.0}, "lowest_empty_state_shares": {"Si": 0.22, "O": 0.7, "Hf": 0.0, "Be": 0.0, "Cs": 0.08}, "threshold_shift_V": -4.738, "largest_force_left_eV_per_angstrom": 0.079, "dopants": {"Be": {"effective_coordination_number": 2.97, "oxygen_bond_angstrom": 1.552, "share_of_its_oxygens_on_Si": 0.42, "share_of_its_oxygens_on_Hf": 0.58}, "Cs": {"effective_coordination_number": 7.22, "oxygen_bond_angstrom": 3.148, "share_of_its_oxygens_on_Si": 0.85, "share_of_its_oxygens_on_Hf": 0.24}}, "Si_O_Si_bridges": 42, "oxygens_on_one_Si": 12, "O_O_bonds": 0}, "structure_from_the_learned_potentials": {"cell_angstrom": [10.5, 10.5, 29.0], "elements": "Si O Si Si Si O O Si O O Si O O O O O Si O Si O O O O Si O Si Si O O O O Si O O O Si Si Si O O O Si Si Si Si O Si O O O O O O Si O O Si O O O O O O O O O Si O O Si O O Hf Hf O O O O Hf O Hf O O O O O O O Hf O O O O Hf Hf O O O Hf Hf O O Hf Hf O O O Hf O O O O O O O Hf Hf O Hf O O O O O O O O Hf O Hf O Hf Hf O O Hf O Hf O Hf O Hf Hf O O Be O O Cs Be Be Be O Cs Cs Cs O O", "tags": "00010100000110000111010101100011010000111011011010101100001101001110101121222121112211121121222212212221221122112221221111221112121121122122111111111111111111", "positions_angstrom": [[4.517, 4.554, 6.198], [3.075, 4.313, 6.891], [4.161, 9.939, 6.215], [9.867, 8.213, 12.467], [8.043, 7.101, 6.28], [4.241, 0.942, 10.238], [4.951, 3.144, 5.541], [3.866, 0.668, 8.696], [1.1, 3.578, 8.558], [8.564, 9.489, 8.646], [5.426, 1.963, 6.558], [8.408, 0.149, 10.98], [2.665, 1.526, 14.944], [9.339, 2.092, 8.286], [1.422, 2.11, 6.45], [8.844, 5.83, 5.684], [1.598, 0.598, 7.031], [9.489, 9.297, 13.613], [4.76, 1.895, 11.482], [6.583, 8.752, 10.242], [9.036, 8.365, 6.342], [5.062, 5.958, 12.275], [6.899, 2.22, 7.124], [10.489, 5.142, 16.934], [2.257, 0.732, 8.51], [8.275, 3.632, 11.143], [8.052, 9.222, 10.206], [7.51, 6.721, 7.778], [4.508, 1.939, 7.912], [8.569, 0.456, 6.389], [2.963, 7.088, 13.249], [1.921, 8.326, 13.441], [5.689, 4.797, 7.304], [4.386, 5.474, 14.845], [2.621, 10.382, 5.995], [6.006, 6.187, 8.077], [9.541, 4.578, 6.399], [8.461, 1.982, 6.905], [5.232, 7.911, 14.241], [5.621, 5.8, 9.649], [9.152, 8.266, 10.99], [9.264, 9.726, 7.179], [5.694, 5.02, 11.115], [4.465, 6.589, 13.714], [1.624, 3.633, 7.005], [4.919, 0.006, 14.626], [3.533, 0.563, 13.993], [5.227, 0.574, 5.743], [7.484, 2.561, 10.18], [0.638, 4.596, 6.14], [3.738, 1.576, 12.686], [5.017, 7.252, 7.356], [2.693, 9.744, 13.537], [5.197, 9.062, 15.462], [9.304, 4.631, 8.033], [4.519, 5.859, 5.207], [5.155, 7.275, 5.73], [0.322, 10.137, 7.224], [9.796, 6.704, 13.048], [6.148, 1.229, 12.0], [6.736, 7.377, 5.346], [0.919, 7.994, 14.677], [4.384, 8.617, 5.308], [4.37, 9.854, 7.854], [1.005, 8.414, 12.079], [9.75, 3.884, 10.461], [7.618, 1.435, 11.393], [8.979, 3.137, 5.883], [3.465, 3.914, 17.287], [10.008, 3.449, 8.918], [4.943, 3.517, 11.157], [8.467, 2.529, 12.356], [3.628, 2.822, 22.273], [5.042, 5.197, 16.77], [8.872, 1.412, 21.788], [3.631, 1.45, 23.748], [1.881, 3.94, 21.971], [0.602, 3.607, 16.64], [0.13, 2.826, 22.269], [7.173, 2.278, 20.116], [5.235, 1.302, 19.456], [6.715, 4.366, 16.487], [5.377, 1.412, 21.787], [3.626, 6.71, 23.718], [10.147, 9.628, 16.376], [8.868, 7.581, 18.061], [8.427, 10.08, 18.708], [1.884, 9.197, 21.959], [5.419, 6.205, 19.763], [3.39, 5.364, 19.646], [7.129, 4.271, 23.792], [4.001, 8.862, 16.503], [3.626, 4.268, 23.793], [0.132, 8.08, 22.24], [5.377, 5.418, 23.357], [8.877, 3.937, 21.977], [9.164, 4.918, 17.89], [3.635, 9.506, 23.778], [8.882, 0.156, 23.365], [10.319, 9.041, 18.262], [5.377, 3.938, 21.981], [0.131, 4.27, 23.786], [7.132, 8.077, 22.244], [1.731, 6.548, 19.554], [0.128, 6.71, 23.711], [5.374, 6.665, 21.765], [6.056, 2.068, 17.875], [9.086, 6.221, 19.656], [5.386, 9.195, 21.962], [1.881, 6.67, 21.761], [0.173, 2.45, 20.209], [3.453, 0.921, 17.901], [7.126, 1.452, 23.749], [0.133, 9.508, 23.778], [0.131, 1.451, 23.738], [9.074, 1.235, 19.735], [3.633, 8.078, 22.241], [7.126, 6.71, 23.72], [7.321, 3.647, 18.311], [5.35, 4.398, 18.741], [7.354, 5.145, 19.792], [0.248, 10.462, 19.702], [8.873, 6.667, 21.762], [7.136, 9.507, 23.783], [10.153, 5.672, 15.459], [0.264, 5.308, 20.074], [3.434, 10.484, 20.119], [1.88, 5.418, 23.35], [6.986, 7.725, 20.048], [7.126, 2.824, 22.274], [0.002, 7.828, 20.099], [7.103, 8.637, 18.179], [8.879, 5.418, 23.352], [1.082, 6.057, 17.682], [3.828, 7.78, 20.004], [5.384, 0.156, 23.366], [1.885, 1.414, 21.786], [2.546, 2.255, 16.78], [8.881, 9.195, 21.96], [1.884, 0.156, 23.363], [3.595, 2.668, 19.953], [1.88, 1.194, 19.722], [3.674, 9.2, 18.528], [5.563, 6.902, 17.831], [1.024, 1.596, 17.854], [3.812, 4.0, 19.034], [6.621, 9.081, 16.212], [7.305, 4.871, 11.426], [7.801, 1.174, 15.397], [10.362, 6.73, 14.472], [10.256, 9.149, 14.981], [10.398, 2.616, 17.608], [5.645, 9.903, 18.858], [0.498, 6.993, 9.222], [1.201, 3.939, 13.464], [4.042, 8.378, 10.64], [1.804, 8.513, 18.383], [8.954, 2.32, 18.017]]}, "structure_after_r2SCAN": {"cell_angstrom": [10.5, 10.5, 29.0], "elements": "Si O Si Si Si O O Si O O Si O O O O O Si O Si O O O O Si O Si Si O O O O Si O O O Si Si Si O O O Si Si Si Si O Si O O O O O O Si O O Si O O O O O O O O O Si O O Si O O Hf Hf O O O O Hf O Hf O O O O O O O Hf O O O O Hf Hf O O O Hf Hf O O Hf Hf O O O Hf O O O O O O O Hf Hf O Hf O O O O O O O O Hf O Hf O Hf Hf O O Hf O Hf O Hf O Hf Hf O O Be O O Cs Be Be Be O Cs Cs Cs O O", "tags": "00010100000110000111010101100011010000111011011010101100001101001110101121222121112211121121222212212221221122112221221111221112121121122122111111111111111111", "positions_angstrom": [[4.517, 4.554, 6.198], [3.075, 4.313, 6.891], [4.161, 9.939, 6.215], [9.588, 7.919, 12.285], [8.043, 7.101, 6.28], [4.28, 0.839, 10.213], [4.951, 3.144, 5.541], [3.866, 0.668, 8.696], [1.1, 3.578, 8.558], [8.564, 9.489, 8.646], [5.426, 1.963, 6.558], [8.247, -0.028, 11.012], [2.243, 1.133, 14.678], [9.339, 2.092, 8.286], [1.422, 2.11, 6.45], [8.844, 5.83, 5.684], [1.598, 0.598, 7.031], [9.189, 8.977, 13.426], [4.703, 1.783, 11.497], [6.393, 8.762, 9.91], [9.036, 8.365, 6.342], [4.87, 5.784, 12.116], [6.899, 2.22, 7.124], [10.116, 4.722, 16.639], [2.257, 0.732, 8.51], [8.232, 3.518, 11.143], [7.88, 9.133, 10.111], [7.51, 6.721, 7.778], [4.508, 1.939, 7.912], [8.569, 0.456, 6.389], [2.671, 6.809, 12.939], [1.657, 8.063, 13.192], [5.689, 4.797, 7.304], [4.002, 5.182, 14.594], [2.621, 10.382, 5.995], [6.006, 6.187, 8.077], [9.541, 4.578, 6.399], [8.461, 1.982, 6.905], [4.916, 7.667, 13.964], [5.61, 5.731, 9.609], [8.838, 8.017, 10.825], [9.264, 9.726, 7.179], [5.619, 4.873, 11.042], [4.149, 6.331, 13.521], [1.624, 3.633, 7.005], [4.616, -0.285, 14.442], [3.252, 0.275, 13.792], [5.227, 0.574, 5.743], [7.458, 2.423, 10.176], [0.638, 4.596, 6.14], [3.594, 1.394, 12.588], [5.017, 7.252, 7.356], [2.463, 9.473, 13.183], [4.863, 8.743, 15.25], [9.304, 4.631, 8.033], [4.519, 5.859, 5.207], [5.155, 7.275, 5.73], [0.322, 10.137, 7.224], [9.577, 6.386, 12.773], [6.094, 1.176, 12.058], [6.736, 7.377, 5.346], [0.662, 7.699, 14.418], [4.384, 8.617, 5.308], [4.37, 9.854, 7.854], [0.708, 8.182, 11.846], [9.696, 3.828, 10.451], [7.559, 1.321, 11.417], [8.979, 3.137, 5.883], [3.102, 3.466, 16.971], [10.008, 3.449, 8.918], [4.872, 3.373, 11.066], [8.46, 2.401, 12.332], [3.248, 2.344, 22.004], [4.671, 4.774, 16.525], [8.491, 0.934, 21.518], [3.25, 0.972, 23.478], [1.5, 3.462, 21.702], [0.173, 3.18, 16.294], [-0.251, 2.348, 21.999], [6.795, 1.819, 19.83], [4.87, 0.844, 19.188], [6.32, 3.93, 16.198], [4.996, 0.934, 21.518], [3.246, 6.232, 23.449], [9.856, 9.279, 16.16], [8.502, 7.144, 17.78], [8.058, 9.636, 18.445], [1.503, 8.719, 21.69], [5.041, 5.757, 19.502], [3.012, 4.907, 19.342], [6.748, 3.793, 23.522], [3.615, 8.462, 16.19], [3.245, 3.79, 23.524], [-0.249, 7.602, 21.97], [4.996, 4.94, 23.088], [8.496, 3.459, 21.707], [8.781, 4.502, 17.566], [3.254, 9.028, 23.508], [8.501, -0.322, 23.096], [9.962, 8.583, 18.035], [4.996, 3.46, 21.712], [-0.25, 3.793, 23.517], [6.751, 7.599, 21.974], [1.36, 6.078, 19.286], [-0.253, 6.232, 23.442], [4.994, 6.187, 21.496], [5.682, 1.615, 17.594], [8.713, 5.764, 19.386], [5.005, 8.717, 21.693], [1.5, 6.192, 21.492], [-0.221, 1.992, 19.945], [3.102, 0.433, 17.568], [6.745, 0.974, 23.479], [-0.248, 9.03, 23.508], [-0.25, 0.973, 23.469], [8.695, 0.785, 19.476], [3.252, 7.6, 21.972], [6.745, 6.233, 23.45], [6.944, 3.198, 18.039], [4.973, 3.957, 18.452], [6.979, 4.685, 19.507], [-0.12, 10.011, 19.429], [8.492, 6.189, 21.493], [6.755, 9.029, 23.513], [9.841, 5.336, 15.17], [-0.116, 4.836, 19.76], [3.047, 10.033, 19.814], [1.5, 4.94, 23.081], [6.611, 7.261, 19.775], [6.745, 2.346, 22.005], [-0.376, 7.357, 19.818], [6.739, 8.195, 17.946], [8.498, 4.94, 23.083], [0.743, 5.586, 17.391], [3.464, 7.323, 19.729], [5.003, -0.322, 23.097], [1.504, 0.936, 21.516], [2.187, 1.797, 16.552], [8.5, 8.717, 21.691], [1.504, -0.322, 23.094], [3.219, 2.212, 19.635], [1.487, 0.755, 19.483], [3.295, 8.747, 18.263], [5.191, 6.478, 17.554], [0.658, 1.249, 17.644], [3.444, 3.548, 18.746], [6.285, 8.718, 15.974], [7.218, 4.728, 11.384], [7.52, 0.758, 15.258], [10.112, 6.4, 14.222], [9.982, 8.824, 14.782], [10.019, 2.228, 17.342], [5.268, 9.451, 18.586], [0.491, 7.03, 9.214], [1.128, 3.688, 13.422], [3.954, 8.297, 10.639], [1.439, 8.034, 18.11], [8.588, 1.895, 17.759]]}, "run_times": ["melt and quench of 2 cells with the learned potential PET-MAD, 64 runs (158 atoms): 2,095 to 4,221 s each on 4 vCPUs (AMD EPYC, Intel Xeon).", "r²SCAN relaxation, 125 runs (158 atoms): 93 to 1,151 s each on 16 vCPUs (AMD EPYC, Intel Xeon).", "HSE06 single point, 4 runs (158 atoms): 336 to 896 s each on 16 vCPUs (AMD EPYC, Intel Xeon)."]}